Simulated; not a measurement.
{"formula": "Ta2PdTe6", "space_group": "C2/m", "property": "relaxed structure and formation energy", "method": {"name": "r²SCAN+rVV10", "program": "dft", "known_error": "On layered crystals in our tests, it missed measured formation enthalpies by 0.08 eV per atom and volumes by 1.9% on average. Its competing phases and elements may have used any of our builds. Put on one zero, their energies agreed within 0.13 meV per atom in nine of ten, but about one magnetic run in fifty ended in another state."}, "notes": ["A learned potential took the relaxation's first steps, and DFT finished it. No distortion of lower symmetry was looked for, except any that an order of spins or orbitals brings, so the crystal may be unstable against one.", "In our tests the cohesive energies of 22 transition metals missed by 0.4 eV per atom on average, and a compound carries its elements' errors in proportion.", "The states at the Fermi level are averaged over about 0.1 eV.", "A label such as Te1 counts that element's sites, in the structure's order.", "The formation energy is relative to fcc Pd (ferromagnetic in r²SCAN+rVV10, unlike the real metal; the moments lower that metal by about 10 meV per Pd atom), bcc Ta and trigonal Te.", "Our list of phases has no other structure of this formula, so none was compared."], "structure": {"cell": {"a": 13.697, "b": 3.595, "c": 11.284, "beta": 116.92}, "sites": [["Pd", "2a", 0, 0, 0], ["Ta", "4i", 0.3257, 0, 0.7134], ["Te", "4i", 0.0016, 0, 0.2347], ["Te", "4i", 0.2146, 0, 0.1233], ["Te", "4i", 0.3378, 0, 0.4596]], "relaxed_in": "r²SCAN+rVV10", "before_relaxation": {"source": "a calculated one from the Alexandria database", "space_group": "C2/m", "cell": {"a": 14.464, "b": 3.608, "c": 11.675, "beta": 120.09}, "sites": [["Pd", "2a", 0, 0, 0], ["Ta", "4i", 0.3272, 0, 0.7148], ["Te", "4i", 0.0052, 0, 0.2308], ["Te", "4i", 0.212, 0, 0.128], ["Te", "4i", 0.3342, 0, 0.465]]}}, "values": {"formation_energy_eV_per_atom": -0.389, "energy_above_hull_meV_per_atom": 18, "cohesive_energy_eV_per_atom": 4.41, "band_gap_eV": 0.0, "states_at_fermi_level_per_eV_per_atom": 0.27, "unenhanced_sommerfeld_coefficient_mJ_per_K2_per_mol_of_atoms": 0.64, "density_g_per_cm3": 8.27, "volume_Å3_per_atom": 27.52, "magnetic_order": "none", "formation_energy_with_spin_orbit_eV_per_atom": -0.383, "band_gap_with_spin_orbit_eV": 0.0, "states_at_fermi_level_with_spin_orbit_per_eV_per_atom": 0.29, "dimensions_of_bonding": 2, "is_polar": false, "nearest_neighbours_Å": {"Pd–Te": 2.62, "Ta–Te": 2.8}, "neighbours": {"Pd": "4 Te (2 at 2.62 and 2 at 2.64 Å) [PdTe₄ square]", "Ta": "7 Te at 2.80 to 2.94 Å, 2 Pd at 3.52 Å and 2 Ta at 3.59 Å", "Te1": "1 Pd at 2.64 Å and 2 Ta at 2.81 Å", "Te2": "1 Pd at 2.62 Å, 2 Ta at 2.80 Å and 1 Te at 3.38 Å", "Te3": "3 Ta (2 at 2.85 and 1 at 2.94 Å) and 3 Te (1 at 3.38 and 2 at 3.44 Å)"}, "shortest_distances_of_other_pairs_Å": {"Pd–Pd": 3.59}, "lowest_mixture_of_other_formulas": [{"formula": "TaTe2", "space_group": "C2/m", "share_of_atoms": 0.4, "formation_energy_eV_per_atom": -0.428, "structure_is_from": "the Materials Project"}, {"formula": "TaPdTe5", "space_group": "Cmcm", "share_of_atoms": 0.311, "formation_energy_eV_per_atom": -0.364, "structure_is_by_analogy": true}, {"formula": "Ta2Pd3Te8", "space_group": "Pbam", "share_of_atoms": 0.289, "formation_energy_eV_per_atom": -0.423, "structure_is_by_analogy": true}], "energy_above_that_mixture_meV_per_atom": 18}, "notes_on_the_results": {"notes": ["The values with spin–orbit coupling rest on a further run, with no atom moved. All the others leave it out. The coupling's change in the states at the Fermi level is only rough, above all near a band's edge, since its tetrahedra aren't corrected for the bands' curvature.", "The hull is built from a list of measured and predicted phases of these elements, in the same method. Most of those were relaxed by a learned potential and then loosely by DFT, which in a few left the potential's cell as it was. Where a further search of such a phase's structure and magnetic order ended lower and lowers the hull, that result counts.", "Through its 4 Te, Pd shares edges with 4 Ta. Through its 7 Te, Ta shares faces with 2 Ta, and edges with 2 Pd and 2 Ta.", "The strongest bonds, judged by their lengths, form layers, and the shortest contact between those is Te–Te at 3.79 Å.", "No lower state came from starting with parallel spins.", "It has no gap, as the valence and conduction bands overlap, by at least 0.35 eV.", "With spin–orbit coupling it has no gap, as the valence and conduction bands overlap by at least 0.35 eV. Without it there is none, as they overlap by at least 0.35 eV. The two overlaps come from different k-points, so a change in them needn't all be the coupling's."]}, "run_times": {"relaxation_and_ground_state": ["The learned potential PET-MAD, first guess at the structure, which DFT may not use (9 atoms): 12 s on 4 vCPUs (Intel Xeon).", "r²SCAN+rVV10 single point, 2 runs (9 atoms): 12 s (144 k-points, light settings) and 13 s (40 k-points, spin-polarised) on 4 vCPUs (Intel Xeon).", "r²SCAN+rVV10 single point, 2 runs (9 atoms, 144 k-points, spin-polarised, light settings): 18 to 31 s each on 16 vCPUs (Intel Xeon).", "r²SCAN+rVV10 relaxation, 2 runs (9 atoms): 28 s (400 k-points, 4 steps) and 46 s (225 k-points, 8 steps) on 16 vCPUs (Intel Xeon).", "r²SCAN+rVV10 single point with band energies, 3 runs (9 atoms, 225 k-points): from 8 s (bands at 40 k-points) to 21 s (bands at 277 k-points) on 16 vCPUs, summing to 38 s.", "r²SCAN+rVV10 single point with density of states (9 atoms, 108 k-points, 864-point k-mesh for the density of states): 37 s on 16 vCPUs (Intel Xeon).", "r²SCAN+rVV10+SOC single point with density of states (9 atoms, 108 k-points, 864-point k-mesh for the density of states): 78 s on 16 vCPUs (Intel Xeon).", "r²SCAN+rVV10+SOC single point with band energies (9 atoms, 108 k-points, bands at 9 k-points): 27 s on 16 vCPUs (Intel Xeon).", "Together these used 83 vCPU-minutes."]}}